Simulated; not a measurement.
{"formula": "KSrYCl6", "space_group": "P-31c", "property": "electric field gradients and quadrupole couplings", "method": {"name": "r²SCAN+rVV10", "program": "dft", "known_error": "In our tests on 74 crystals, 83 quadrupole couplings of various elements lay typically 10% from the measured ones, and within 25% four times in five, though small ones can be far off."}, "notes": ["The gradients are for atoms at rest. Vzz is the tensor's principal value of largest size. A coupling is the size of eQVzz/h, for the isotope's tabulated quadrupole moment Q (Stone, IAEA, INDC(NDS)-0833, 2021).", "The remaining notes are on the crystal's structure and ground state.", "The gap of a halide in r²SCAN+rVV10 is typically 25 to 35% too narrow, by our tests."], "caution": "Some of these results are doubtful; see the notes after them.", "values": {"sites": {"K": {"Vzz_1e21_V_per_m2": 0.49, "asymmetry": 0.0, "isotope": "39K", "quadrupole_coupling_size_MHz": 0.715, "highest_NQR_line_MHz": 0.357}, "Sr": {"Vzz_1e21_V_per_m2": 2.61, "asymmetry": 0.0, "isotope": "87Sr", "quadrupole_coupling_size_MHz": 19.2, "highest_NQR_line_MHz": 3.2}, "Y": {"Vzz_1e21_V_per_m2": 0.84, "asymmetry": 0.0}, "Cl": {"Vzz_1e21_V_per_m2": -3.25, "asymmetry": 0.93, "Vzz_axis": "at 85° to its shortest bond (to Y)", "isotope": "35Cl", "quadrupole_coupling_size_MHz": 6.42, "highest_NQR_line_MHz": 3.65}}}, "structure": {"cell": {"a": 7.269, "c": 12.494}, "sites": [["K", "2b", 0, 0, 0], ["Sr", "2c", "1/3", "2/3", 0.25], ["Y", "2d", "2/3", "1/3", 0.25], ["Cl", "12i", 0.0253, 0.3761, 0.6303]], "relaxed_in": "r²SCAN+rVV10", "starting_structure": "a calculated one from the Alexandria database"}, "ground_state": {"method": "r²SCAN+rVV10", "program": "dft", "energy_above_hull_meV_per_atom": 48, "magnetic_order": "none"}, "notes_on_the_results": {"notes": ["By Löwdin's projections, Cl's p orbital along the axis of Vzz holds 1.88 electrons, and the two across it 1.83 each on average. These counts move charge from anions to cations, so they compare only between sites with like neighbours, and to about 0.03 electron. In our tests an imbalance of under 0.2 electron followed the gradient poorly.", "Where the asymmetry is near 1, Vzz's sign and axis say little."]}, "run_times": {"this_property": ["r²SCAN+rVV10 single point with electric field gradients (18 atoms, 75 k-points): 17 s on 16 vCPUs (Intel Xeon).", "r²SCAN+rVV10 single point (18 atoms, 75 k-points): 10 s on 16 vCPUs (AMD EPYC).", "Together these used 7.2 vCPU-minutes."]}}